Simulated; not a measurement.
{"step": "CH2C(CH2)NH* → CH2C(CH2)N* + H*", "face": "NiSi(010)", "about": "Part of a network of reactions for the thermal atomic layer deposition of NiSi on itself. The slab was cut from the crystal at rev-vdW-DF2's lattice (a = 5.156, b = 3.364, c = 5.600 Å), and is 6.7 Å thick, with its lowest 40% of atoms held and Ni and Si outermost. In rev-vdW-DF2 its surface energy is 16% above that of the lowest face that was tried, (111), at chemical potentials midway between those of the film's equilibria with its two neighbouring solids. In rev-vdW-DF2's tests of this slab with Cl, CO and an adatom, a finer k-mesh than the energies' moved an energy of adsorption by up to 0.01 eV (0.9%), a wider cell (where the site was the same) by 0.05 eV (3.9%), and more held layers by 0.03 eV (2.3%), where the percentages are of those energies' mean size. Large adsorbates in the wide cell also shift the top atoms sideways, by up to 0.5 Å, which those tests don't cover. ", "method": "Plane-wave PAW DFT in our DFT code. rev-vdW-DF2 made the structures and vibrations, from starts that learned potentials proposed, and r²SCAN+rVV10, optB88-vdW and RPBE are single points on those structures. optB88-vdW is close kin to rev-vdW-DF2, so their agreement shows little, and RPBE has no dispersion, so it binds large fragments too weakly. A star marks what is adsorbed. Each fragment is alone in its cell on a clean face, where a film that grows is crowded and rough. Energies are electronic, with no zero-point energy unless they say so. The slab is Ni40Si40, with its lowest 32 atoms held, in a cell of 1.16 nm² by 22.5 Å, with a dipole correction. Its k-mesh is 2×2 shifted for structures and 3×3 shifted for energies, which are extrapolated from a Gaussian smearing of 0.2 eV. Each energy had a search for lower electronic states. rev-vdW-DF2's also tested for a magnet, and the other methods have spin only where it found one. Wavenumbers are with the slab held still, so by the reduced mass the stretch of a bond to one of its atoms is too low, by up to about half where that atom is much the lighter. Reactants and products are each at their lowest found, and apart, from runs that aren't among those timed here. Atoms count as bonded within 1.22 times the sum of their covalent radii plus 0.1 Å, and hollows of different stacking aren't told apart.", "search": "The learned potential PET-MAD began 18 scans and 40 guesses with the bonds half made, and refined the lowest, which it also tried at 24 other places. Another learned potential climbed from 32 copies of the lowest tops. DFT tried 3 of the lowest paths, and a lower one may exist. Moves between sites and conformers are taken to be faster than the step. One calculator jumped between all these structures, which is the likely cause of any warning on its trajectory's energy.", "known_errors": ["Against 15 barriers of small molecules on Ru, Rh, Ir and NiAl, derived from measurements (three are those of functionals that match molecular beams, one of them RPBE), the mean absolute error was 0.41 eV (46% of the mean size) in rev-vdW-DF2, 0.50 (55%) in r²SCAN+rVV10, 0.35 (39%) in optB88-vdW and 0.16 (18%) in RPBE. On average rev-vdW-DF2 put the 7 from the gas 0.56 eV (77%) too low, the 5 splittings on the surface 0.29 eV (31%) too low and the 3 recombinations 0.28 eV (22%) too high. In rev-vdW-DF2, 29 differences between them of over 0.2 eV (0.87 on average) were 58% off, and 86% had the right sign. So rev-vdW-DF2 missed our pass mark (0.2 eV and 25%, with differences under 50% off and 85% right in sign). RPBE met it. Trends between faces are barely tested. No measured case had a halogen, a precursor or a large ligand, or was on Mo or a silicide.", "A random 162 steps were searched again on PET-MAD alone, about three times as hard and from another seed. In rev-vdW-DF2 its top was over 0.1 eV lower (about 14% of a typical barrier) in 24, and that much higher in 11. Only 10 of the lower ones were converged saddles that lead to the products, and those were at most 0.5 eV lower.", "As a test of the program alone, VASP made r²SCAN+rVV10 single points on the same structures for 1099 steps of smaller fragments without spin. Its barriers differed from our DFT code's by a mean 0.004 eV (0.6% of their mean size), and by at most 0.03."], "outcome": "The top is a saddle that was converged on DFT's forces, with a negative curvature along its mode. DFT relaxations from its two sides gave the structures before and after it. Those could stop at 0.05 eV/Å, so either may be a shelf and no true minimum.", "top_above_the_reactants_eV": {"rev-vdW-DF2": 1.16, "r²SCAN+rVV10": 1.25, "optB88-vdW": 1.14, "RPBE": 1.17, "range": "0.11 eV, 9% of their mean size (0.11 eV without RPBE)"}, "reaction_energy_eV": {"rev-vdW-DF2": 0.07, "r²SCAN+rVV10": 0.07, "optB88-vdW": 0.03, "RPBE": 0.12, "range": "0.09 eV, of values near zero (0.04 eV without RPBE)", "signs": "too near zero to tell"}, "rates": {"about": "By transition-state theory, at kT/h over the highest in free energy of the top and the two sides, with no tunnelling, diffusion or count of equivalent paths. Where two fragments meet, a constant is per site, and is to be multiplied by both coverages. The adsorbate's atoms vibrate harmonically on a rigid slab, with imaginary modes and those under 50 cm⁻¹ raised to that, which understates the entropy of what is loosely bound.", "°C": [200, 300, 400], "forward": {"rev-vdW-DF2_zero_point_change_to_the_top_eV": -0.18, "rev-vdW-DF2_prefactor_over_the_top_at_300_°C_per_s": "5.8e+12", "log10_rate_constant_per_s": {"rev-vdW-DF2": [2.2, 4.1, 5.4], "r²SCAN+rVV10": [1.3, 3.3, 4.8], "optB88-vdW": [2.4, 4.3, 5.6], "RPBE": [2.1, 4.0, 5.3], "range": [1.1, 1.0, 0.8], "range_without_RPBE": [1.1, 1.0, 0.8]}}, "backward": {"rev-vdW-DF2_zero_point_change_to_the_top_eV": -0.05, "rev-vdW-DF2_prefactor_over_the_top_at_300_°C_per_s": "8.0e+12", "log10_rate_constant_per_s": {"rev-vdW-DF2": [1.7, 3.7, 5.1], "r²SCAN+rVV10": [0.8, 2.9, 4.4], "optB88-vdW": [1.5, 3.5, 4.9], "RPBE": [2.1, 4.0, 5.3], "range": [1.3, 1.1, 0.9], "range_without_RPBE": [0.9, 0.8, 0.7]}}}, "in_rev-vdW-DF2": {"apart": {"CH2C(CH2)NH*": "C to 1 Si; C to 1 Ni; N to 1 Si", "CH2C(CH2)N*": "C to 1 Si; C to 1 Ni; N to 2 Si", "H*": "H to 1 Si"}, "along_the_path": {"before": {"eV_against_the_top_on_the_structures_mesh": -1.11, "parting_N8–H9_Å": 1.03, "bonded": "C to 1 Ni; C to 1 Si; N to 1 Si"}, "top": {"eV_against_the_top_on_the_structures_mesh": 0.0, "parting_N8–H9_Å": 1.58, "bonded": "C to 1 Ni; C to 1 Si; N to 1 Si; H to 1 Si"}, "after": {"eV_against_the_top_on_the_structures_mesh": -0.55, "parting_N8–H9_Å": 2.87, "bonded": "C to 1 Ni; C to 1 Si; N to 1 Si; H to 1 Si"}}, "at_the_top": {"bonds_to_the_slab_Å": {"C1–Ni(s)": [2.15], "C5–Si(s)": [1.94], "N8–Si(s)": [1.73], "H9–Si(s)": [1.64]}, "own_bonds_Å": {"C1–H2": 1.09, "C1–H3": 1.09, "C1–C4": 1.42, "C4–C5": 1.51, "C5–H6": 1.1, "C5–H7": 1.1, "C4–N8": 1.34}, "bader_charge_e": -1.82, "bader_charges_e": {"C1": -0.16, "H2": 0.02, "H3": 0.04, "C4": 0.5, "C5": -0.61, "H6": 0.03, "H7": 0.04, "N8": -1.44, "H9": -0.24}, "work_function_eV": {"clean": 5.01, "with_it": 4.79}, "d_band_centre_of_the_bonded_atoms_when_clean_eV": -1.77, "largest_move_of_a_slab_atom_Å": 0.32, "wavenumbers_cm-1": "1148i 142 194 247 314 396 441 477 607 679 712 740 835 876 954 1014 1058 1073 1236 1287 1369 1394 1440 2952 3013 3022 3100", "structure_Å": "C1 0.00 0.00 2.14; H2 0.78 0.62 2.59; H3 -0.06 -1.01 2.55; C4 -1.23 0.65 1.86; C5 -1.30 2.15 1.84; H6 -0.56 2.59 2.52; H7 -2.31 2.49 2.11; N8 -2.34 -0.04 1.52; H9 -1.85 -1.53 1.28; Ni(s) 0.67 -0.42 0.14; Si(s) -0.85 2.82 0.07; Si(s) -3.19 0.37 0.07; Si(s) -0.93 -2.16 0.08"}}, "run_times": ["a search for a fragment's poses with the learned potential PET-MAD (89 atoms): 495 s on 16 vCPUs (AMD EPYC).", "a search for a step's saddles with the learned potential PET-MAD (89 atoms): 892 s on 16 vCPUs (AMD EPYC).", "rev-vdW-DF2 search for a saddle and its ends in our DFT code, with the learned potential PET-MAD choosing the steps, 2 runs (89 atoms): 329 to 2,027 s each on 16 vCPUs (Intel Xeon).", "rev-vdW-DF2 relaxation of a slab in our DFT code (80 atoms): 40 s on 16 vCPUs (Intel Xeon).", "rev-vdW-DF2 single point on a slab in our DFT code, with a search for lower electronic states, 3 runs (80 to 89 atoms): 25 to 1,162 s each on 16 vCPUs (AMD EPYC, Intel Xeon).", "r²SCAN+rVV10 single point on a slab in our DFT code, with a search for lower electronic states, 2 runs (80 to 89 atoms): 229 to 243 s each on 16 vCPUs (Intel Xeon).", "optB88-vdW single point on a slab in our DFT code, with a search for lower electronic states, 2 runs (80 to 89 atoms): 48 to 79 s each on 16 vCPUs (AMD EPYC, Intel Xeon).", "RPBE single point on a slab in our DFT code, with a search for lower electronic states, 2 runs (80 to 89 atoms): 28 to 35 s each on 16 vCPUs (AMD EPYC).", "searches for saddles and their ends with a learned potential, and not DFT (89 atoms): 15 s on one shared H100.", "rev-vdW-DF2 force constants of an adsorbate by finite differences in our DFT code, 2 runs (89 atoms): 589 to 604 s each on 16 vCPUs (Intel Xeon)."]}